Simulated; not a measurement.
{"formula": "Gd5Ru19P12", "space_group": "P-62m", "property": "relaxed structure and formation energy", "method": {"name": "r²SCAN", "program": "dft", "known_error": "On compounds other than oxides and halides in our tests, it missed measured formation enthalpies by 0.06 eV per atom and volumes by 1.6% on average. Its competing phases and elements may have used any of our builds. Put on one zero, their energies agreed within 0.13 meV per atom in nine of ten, but about one magnetic run in fifty ended in another state."}, "notes": ["A learned potential took the relaxation's first steps, and DFT finished it. No distortion of lower symmetry was looked for, except any that an order of spins or orbitals brings, so the crystal may be unstable against one.", "The hull is built from a list of measured and predicted phases of these elements, in the same method. Most of those were relaxed by a learned potential and then loosely by DFT, which in a few left the potential's cell as it was.", "In our tests the cohesive energies of 22 transition metals missed by 0.4 eV per atom on average, and a compound carries its elements' errors in proportion.", "The states at the Fermi level are averaged over about 0.1 eV.", "A label such as Gd1 counts that element's sites, in the structure's order.", "Our list of phases has no other structure of this formula, so none was compared.", "r²SCAN can choose the wrong magnetic order in a metal."], "caution": "Some of these results are doubtful; see the notes after them.", "values": {"formation_energy_eV_per_atom": -0.918, "energy_above_hull_meV_per_atom": 0, "cohesive_energy_eV_per_atom": 5.93, "band_gap_eV": 0.0, "states_at_fermi_level_per_eV_per_atom": 0.43, "unenhanced_sommerfeld_coefficient_mJ_per_K2_per_mol_of_atoms": 1.02, "density_g_per_cm3": 9.54, "volume_Å3_per_atom": 14.88, "magnetic_order": "ferrimagnetic", "kind_of_order_is_decided_in_this_method": false, "net_moment_μB_per_formula_unit": 6.83, "dimensions_of_bonding": 3, "is_polar": false, "nearest_neighbours_Å": {"Ru–P": 2.26, "Gd–P": 2.98, "Gd–Ru": 3.03}, "neighbours": {"Gd1": "6 P at 2.98 Å and 9 Ru (3 at 3.12 and 6 at 3.13 Å) [GdP₆ trigonal prism]", "Gd2": "10 Ru at 3.03 to 3.35 Å and 6 P (4 at 3.04 and 2 at 3.10 Å) [GdP₆ trigonal prism; 2 more P at 3.73 Å]", "Ru1": "3 P at 2.32 Å and 6 Gd at 3.03 Å [RuP₃ trigonal plane]", "Ru2": "5 P (1 at 2.26 and 4 at 2.80 Å) and 8 Ru (2 at 2.82, 2 at 2.83 and 4 at 2.87 Å) [1 more P at 3.23 Å]", "Ru3": "4 P (2 at 2.29 and 2 at 2.33 Å), 6 Ru (4 at 2.82 and 2 at 2.83 Å) and 2 Gd at 3.11 Å [RuP₄ tetrahedron, angles 108 to 117°]", "Ru4": "4 P (1 at 2.35, 1 at 2.38 and 2 at 2.39 Å), 5 Ru (2 at 2.81 and 3 at 2.82 Å) and 3 Gd (1 at 3.12 and 2 at 3.13 Å) [RuP₄ tetrahedron, angles 104 to 117°]", "Ru5": "4 P (1 at 2.29, 1 at 2.35 and 2 at 2.50 Å), 5 Ru (1 at 2.70, 2 at 2.81 and 2 at 2.87 Å) and 3 Gd (2 at 3.13 and 1 at 3.35 Å) [RuP₄ tetrahedron, angles 105 to 113°]", "P1": "7 Ru (1 at 2.26, 2 at 2.38 and 4 at 2.50 Å) and 2 Gd at 3.10 Å", "P2": "5 Ru (1 at 2.32, 2 at 2.33 and 2 at 2.35 Å) and 4 Gd at 3.04 Å", "P3": "7 Ru (5 at 2.29 to 2.39 and 2 at 2.80 Å) and 2 Gd at 2.98 Å"}, "shortest_distances_of_other_pairs_Å": {"Gd–Gd": 3.97}, "lowest_mixture_of_other_formulas": [{"formula": "GdRu2P2", "space_group": "I4/mmm", "share_of_atoms": 0.509, "formation_energy_eV_per_atom": -1.113, "structure_is_from": "the Materials Project"}, {"formula": "Gd2Ru12P7", "space_group": "P-6", "share_of_atoms": 0.389, "formation_energy_eV_per_atom": -0.813, "structure_is_by_analogy": true}, {"formula": "Ru", "share_of_atoms": 0.102}], "energy_above_that_mixture_meV_per_atom": -34}, "structure": {"cell": {"a": 12.477, "c": 3.973}, "sites": [["Gd", "2c", "1/3", "2/3", 0], ["Gd", "3g", 0.1835, 0, 0.5], ["Ru", "1a", 0, 0, 0], ["Ru", "3f", 0.5548, 0, 0], ["Ru", "3g", 0.7163, 0, 0.5], ["Ru", "6j", 0.185, 0.8072, 0], ["Ru", "6k", 0.1251, 0.4922, 0.5], ["P", "3f", 0.3739, 0, 0], ["P", "3f", 0.8141, 0, 0], ["P", "6k", 0.1716, 0.6949, 0.5]], "relaxed_in": "r²SCAN", "before_relaxation": {"source": "a calculated one from the Materials Project", "space_group": "P-62m", "cell": {"a": 12.479, "c": 3.978}, "sites": [["Gd", "2c", "1/3", "2/3", 0], ["Gd", "3g", 0.1835, 0, 0.5], ["Ru", "1a", 0, 0, 0], ["Ru", "3f", 0.5544, 0, 0], ["Ru", "3g", 0.7162, 0, 0.5], ["Ru", "6j", 0.185, 0.8072, 0], ["Ru", "6k", 0.1253, 0.4923, 0.5], ["P", "3f", 0.3734, 0, 0], ["P", "3f", 0.814, 0, 0], ["P", "6k", 0.1716, 0.6949, 0.5]]}}, "notes_on_the_results": {"notes": ["Through its 6 P, Gd1 shares faces with 2 Gd, edges with 12 Ru, and corners with 18 Ru. Through its 6 P, Gd2 shares faces with 2 Gd, edges with 2 Gd and 10 Ru, and corners with 4 Gd (Gd–P–Gd 135°) and 14 Ru. Through its 3 to 5 P, each Ru shares edges with 2 to 6 Gd and 0 to 10 Ru, and corners with 0 to 8 Gd and 8 to 14 Ru (Ru–P–Ru 105 to 148°).", "The formation energy is relative to ferromagnetic hcp Gd, hcp Ru and black P (measured enthalpies usually start from red P or else from white P, which lies higher).", "The relaxed crystal is itself among the listed phases, one from the Materials Project, and the Materials Project or the COD lists a sample in its space group.", "The magnetic order is undecided, since the lowest states are too close to rank with confidence."]}, "run_times": {"relaxation_and_ground_state": ["The learned potential PET-OMat, first guess at the structure, which DFT may not use (36 atoms): 6 s on 4 vCPUs (Intel Xeon).", "r²SCAN single point (36 atoms, 24 k-points, spin-polarised): 38 s on 4 vCPUs (AMD EPYC).", "r²SCAN single point, 21 runs (spin-polarised): from 24 s (36 atoms, 81 k-points, light settings) to 9.5 min (72 atoms, 112 k-points) on 16 vCPUs, summing to 50 min.", "r²SCAN relaxation (36 atoms, 90 k-points, spin-polarised, 6 steps): 2.3 min on 16 vCPUs (Intel Xeon).", "r²SCAN single point with band energies (36 atoms, 224 k-points, bands at 76 k-points, spin-polarised): 2.5 min on 16 vCPUs (Intel Xeon).", "Together these used 15 vCPU-hours."]}}